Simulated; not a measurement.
{"material": "amorphous SiO₂/largely crystalline HfO₂ with an oxide layer of Sn, at 3.6×10¹⁴ cations/cm²", "family": "thinner and thicker dipole layers between amorphous silica and largely crystalline hafnia", "design": {"dopant": "Sn", "codopant": null, "share": 50, "cations": 4}, "added_cations_1e14_per_cm2": {"Sn": 3.63}, "method": "Learned potentials made this structure. NEP89 quenched the two films, and PET-MAD relaxed them, and then, with every mass set to 25 u, melted the middle of the stack at 5000 K, held it at 3200 K for 4.5 ps, cooled it to 1400 K in 9 ps and then to 100 K, and relaxed it. r²SCAN at 500 eV (PAW, Γ point, dipole correction) then relaxed it for up to 12 steps, towards 0.12 eV/Å. Atoms tagged 0 stayed where the potentials put them, and those tagged 2 moved as one body. The undoped stacks' and crystalline oxides' values were calculated beforehand in the DFT code, with the same PAW files. A threshold shift is the vacuum step of a blank, which is the same stack with a layer of HfO₂, less this stack's. The blank's layer has as many cations as this one. What HSE06 adds to the blank is taken from a blank with eight. No cell was tested for whether bonds still join the silica to the hafnia.", "check_against_measurements": "At this dose the method failed its check. With La, Al and Y, mean shifts from the blank were 0.165 V off, where predicting no shift gives 0.166, though the three came out in the measured order. From the stack with no layer, which wasn't the check's zero, they were 0.05 V off. The measured values were interpolated or scaled from other doses, and the other elements and quantities are unchecked at this one. No measured shift was compared for Sn.", "limits": "There is no silicon channel, gate metal or fixed charge, and the layer was put at the interface by hand. The potentials have no explicit long-range electrostatics. PET-MAD's energies favour large dipoles more than r²SCAN's do, so it probably exaggerates differences between layers. The slab's free faces can set its gap. The melt's height is fixed by an assumed volume for each oxide, which the added thickness mostly repeats.", "note": "This is one small glass. Its step scatters from glass to glass by 0.6 to 1.2 V, depending on the layer, so only the mean of many is a prediction. A state's shares are as the DFT code divides it among the atoms, and another division would give other shares.", "zero_of_the_shifts": "The blank only adds HfO₂ to HfO₂, which should shift nothing, yet its vacuum step lies 0.21 ± 0.05 V from that of the stack with no layer, for an unknown cause. So the zero of these shifts is unsure by about that much, and those from the blank were mostly more negative than the measured ones. This layer's mean shift is negative from the blank and positive from the stack with no layer, so the calculation doesn't show which way it moves a threshold.", "threshold_shift_of_all_cells_V": {"mean": -0.082, "standard_error": 0.066, "cells": 118, "mean_from_the_stack_with_no_layer": 0.111}, "r2SCAN": {"vacuum_step_hafnia_less_silica_eV": -1.573, "slab_gap_eV": 3.457, "highest_filled_state_shares": {"O": 0.95, "Si": 0.04, "Hf": 0.01, "Sn": 0.01}, "lowest_empty_state_shares": {"O": 0.58, "Si": 0.03, "Hf": 0.07, "Sn": 0.32}, "threshold_shift_V": -0.296, "largest_force_left_eV_per_angstrom": 0.809, "dopants": {"Sn": {"effective_coordination_number": 4.72, "oxygen_bond_angstrom": 2.016, "share_of_its_oxygens_on_Si": 0.59, "share_of_its_oxygens_on_Hf": 0.47}}, "Si_O_Si_bridges": 42, "oxygens_on_one_Si": 12, "O_O_bonds": 0}, "structure_from_the_learned_potentials": {"cell_angstrom": [10.5, 10.5, 28.0], "elements": "O O O O Si O O Si Si Si O O Si O O O O Si Si O O O O O Si Si O Si O O O O O Si Si Si O Si Si Si Si O O O O O O Si O O O O O O O O O O Si Si Si O O Si O O Si O O O Si O O O Hf O O Hf O O O Hf O O Hf O Hf Hf O O O O Hf Hf Hf O O O Hf Hf O O O O O O O Hf Hf Hf Hf O O Hf Hf O O O O Hf O O Hf Hf O Hf O Hf O O O Hf O O O O O O Hf O O O O O O Sn O O O Sn Sn O O O O Sn", "tags": "010010111110011101101110100110101000000001110010011010100001000001101110212112121222212221121112211222222211111112221111121121121212121222221211111111111111", "positions_angstrom": [[6.782, 2.084, 7.549], [9.814, 9.06, 10.559], [2.41, 1.189, 8.347], [6.141, 0.869, 5.31], [0.873, 5.314, 14.647], [6.708, 7.78, 6.578], [5.725, 7.205, 12.212], [9.197, 1.429, 11.92], [9.78, 5.156, 9.759], [6.668, 8.482, 12.125], [2.267, 2.963, 11.936], [4.824, 8.987, 5.43], [7.979, 6.825, 6.996], [7.744, 1.588, 12.603], [5.071, 6.0, 9.812], [9.992, 6.656, 10.345], [10.348, 5.186, 8.231], [2.477, 0.236, 9.715], [8.995, 7.827, 9.894], [9.706, 1.882, 7.952], [1.287, 0.357, 10.828], [7.663, 8.667, 13.37], [8.175, 4.922, 10.012], [5.014, 4.557, 7.746], [5.246, 0.686, 11.11], [10.426, 5.354, 6.616], [1.465, 5.712, 6.164], [0.802, 3.673, 11.998], [2.27, 9.206, 9.255], [2.702, 5.34, 8.442], [0.341, 4.227, 10.553], [10.083, 3.88, 6.059], [10.128, 2.654, 12.41], [9.359, 0.531, 8.786], [7.016, 2.098, 5.936], [4.957, 0.007, 6.038], [5.346, 5.989, 5.488], [6.513, 0.741, 8.406], [1.21, 9.049, 8.07], [5.143, 7.518, 6.098], [9.977, 2.309, 6.405], [7.569, 7.847, 10.758], [9.894, 0.117, 12.585], [0.909, 4.831, 13.112], [9.336, 6.486, 6.12], [7.905, 10.429, 8.425], [3.879, 0.232, 10.424], [2.366, 6.455, 7.315], [0.948, 1.643, 6.07], [5.942, 9.9, 11.806], [6.178, 1.191, 9.902], [7.331, 5.355, 7.185], [9.648, 8.179, 15.482], [8.602, 1.874, 5.596], [3.997, 3.715, 10.194], [1.222, 7.476, 7.86], [6.362, 3.542, 5.536], [3.753, 7.246, 6.961], [2.174, 0.802, 6.75], [5.788, 4.458, 13.775], [5.979, 4.816, 6.466], [10.334, 9.829, 8.345], [5.356, 10.391, 7.635], [4.13, 4.898, 9.063], [1.809, 9.721, 6.722], [1.123, 8.748, 12.618], [3.855, 3.256, 11.773], [3.577, 0.885, 5.93], [9.205, 1.171, 10.301], [4.377, 4.305, 12.897], [0.349, 9.755, 11.623], [8.545, 7.534, 8.316], [7.64, 5.61, 20.864], [5.718, 5.565, 14.947], [2.388, 6.729, 21.161], [2.485, 6.943, 19.042], [0.696, 1.697, 17.049], [9.39, 1.477, 21.162], [10.158, 9.68, 18.082], [7.638, 8.136, 20.672], [6.913, 4.682, 12.611], [4.138, 4.145, 22.261], [4.13, 2.888, 20.678], [5.888, 8.101, 22.624], [2.388, 1.48, 21.162], [6.118, 3.067, 14.592], [5.89, 6.727, 21.156], [4.137, 9.394, 22.258], [2.391, 5.295, 22.69], [1.68, 9.928, 15.674], [1.672, 6.764, 14.763], [0.635, 8.135, 20.674], [7.454, 8.277, 18.596], [2.494, 0.417, 17.212], [4.158, 3.118, 18.509], [5.891, 5.293, 22.684], [0.636, 2.886, 20.679], [5.828, 9.516, 18.891], [5.822, 0.441, 17.38], [5.889, 1.478, 21.16], [9.389, 2.85, 22.632], [2.386, 8.102, 22.63], [5.888, 0.042, 22.687], [2.389, 0.044, 22.688], [4.138, 0.363, 20.868], [7.638, 2.885, 20.676], [5.882, 4.261, 18.69], [9.214, 6.001, 16.878], [7.651, 3.299, 18.453], [0.681, 3.03, 18.586], [4.108, 8.335, 18.514], [9.667, 4.318, 18.2], [7.723, 9.849, 17.311], [0.638, 9.391, 22.259], [7.639, 9.39, 22.257], [9.389, 0.04, 22.689], [9.822, 5.386, 15.137], [2.308, 9.436, 18.584], [5.921, 6.962, 18.901], [9.391, 0.733, 17.196], [9.232, 7.15, 18.925], [7.639, 0.361, 20.87], [2.519, 5.677, 17.126], [5.759, 5.669, 16.951], [9.388, 8.099, 22.627], [0.701, 8.124, 18.624], [2.278, 4.25, 18.581], [7.64, 4.144, 22.257], [5.913, 1.752, 18.995], [9.387, 5.293, 22.686], [4.136, 1.709, 17.051], [0.639, 4.142, 22.263], [2.411, 1.699, 19.022], [5.887, 2.853, 22.628], [4.218, 9.744, 17.021], [0.639, 0.359, 20.869], [0.64, 5.608, 20.87], [2.387, 2.852, 22.634], [9.39, 6.726, 21.157], [4.13, 8.138, 20.674], [9.319, 1.822, 18.987], [4.137, 5.612, 20.869], [7.568, 1.95, 16.918], [0.668, 6.665, 17.254], [7.452, 7.358, 16.673], [7.34, 1.585, 14.546], [4.161, 4.446, 16.946], [7.602, 4.771, 16.996], [4.793, 1.93, 12.04], [0.876, 8.554, 14.568], [6.618, 5.799, 11.021], [4.095, 7.01, 16.982], [8.932, 0.459, 15.187], [1.674, 4.458, 15.758], [6.308, 10.499, 15.264], [7.867, 9.061, 15.288]]}, "structure_after_r2SCAN": {"cell_angstrom": [10.5, 10.5, 28.0], "elements": "O O O O Si O O Si Si Si O O Si O O O O Si Si O O O O O Si Si O Si O O O O O Si Si Si O Si Si Si Si O O O O O O Si O O O O O O O O O O Si Si Si O O Si O O Si O O O Si O O O Hf O O Hf O O O Hf O O Hf O Hf Hf O O O O Hf Hf Hf O O O Hf Hf O O O O O O O Hf Hf Hf Hf O O Hf Hf O O O O Hf O O Hf Hf O Hf O Hf O O O Hf O O O O O O Hf O O O O O O Sn O O O Sn Sn O O O O Sn", "tags": "010010111110011101101110100110101000000001110010011010100001000001101110212112121222212221121112211222222211111112221111121121121212121222221211111111111111", "positions_angstrom": [[6.782, 2.084, 7.549], [9.808, 9.034, 10.542], [2.41, 1.189, 8.347], [6.141, 0.869, 5.31], [0.689, 5.349, 14.594], [6.708, 7.78, 6.578], [5.636, 7.242, 12.045], [9.147, 1.435, 11.868], [9.752, 5.142, 9.744], [6.573, 8.514, 11.975], [2.241, 2.899, 11.835], [4.824, 8.987, 5.43], [7.979, 6.825, 6.996], [7.648, 1.747, 12.367], [5.028, 6.042, 9.759], [9.939, 6.629, 10.371], [10.348, 5.186, 8.231], [2.434, 0.257, 9.727], [8.987, 7.82, 9.876], [9.706, 1.882, 7.952], [1.241, 0.326, 10.846], [7.6, 8.691, 13.181], [8.142, 4.912, 9.936], [5.014, 4.557, 7.746], [5.213, 0.77, 11.09], [10.426, 5.354, 6.616], [1.465, 5.712, 6.164], [0.787, 3.604, 11.982], [2.278, 9.225, 9.253], [2.702, 5.34, 8.442], [0.286, 4.218, 10.58], [10.083, 3.88, 6.059], [10.129, 2.587, 12.422], [9.359, 0.531, 8.786], [7.016, 2.098, 5.936], [4.957, 0.007, 6.038], [5.346, 5.989, 5.488], [6.513, 0.741, 8.406], [1.21, 9.049, 8.07], [5.143, 7.518, 6.098], [9.977, 2.309, 6.405], [7.523, 7.875, 10.653], [9.759, 0.086, 12.539], [0.956, 4.653, 13.192], [9.336, 6.486, 6.12], [7.905, 10.429, 8.425], [3.808, 0.36, 10.466], [2.366, 6.455, 7.315], [0.948, 1.643, 6.07], [5.869, 9.939, 11.714], [6.143, 1.242, 9.874], [7.331, 5.355, 7.185], [9.366, 8.441, 15.28], [8.602, 1.874, 5.596], [3.997, 3.679, 10.123], [1.222, 7.476, 7.86], [6.362, 3.542, 5.536], [3.753, 7.246, 6.961], [2.174, 0.802, 6.75], [5.591, 4.734, 13.573], [5.979, 4.816, 6.466], [10.334, 9.829, 8.345], [5.356, 10.391, 7.635], [4.13, 4.898, 9.063], [1.809, 9.721, 6.722], [1.049, 8.763, 12.676], [3.811, 3.285, 11.697], [3.577, 0.885, 5.93], [9.217, 1.183, 10.27], [4.2, 4.475, 12.717], [0.288, 9.742, 11.634], [8.545, 7.534, 8.316], [7.462, 6.165, 20.378], [5.529, 5.974, 14.579], [2.21, 7.284, 20.675], [2.302, 7.499, 18.557], [0.523, 2.049, 16.578], [9.212, 2.032, 20.676], [9.739, 10.234, 18.03], [7.459, 8.691, 20.186], [6.792, 4.74, 12.466], [3.96, 4.7, 21.775], [3.952, 3.444, 20.192], [5.71, 8.657, 22.138], [2.209, 2.035, 20.676], [5.879, 3.404, 14.48], [5.712, 7.283, 20.67], [3.959, 9.949, 21.773], [2.212, 5.85, 22.205], [1.259, 9.857, 15.887], [1.678, 6.703, 14.664], [0.457, 8.69, 20.189], [7.282, 8.817, 18.166], [2.306, 0.916, 16.897], [3.976, 3.646, 18.053], [5.713, 5.848, 22.198], [0.458, 3.441, 20.194], [5.632, 10.059, 18.433], [5.604, 0.944, 16.924], [5.711, 2.033, 20.675], [9.211, 3.405, 22.146], [2.208, 8.657, 22.144], [5.71, 0.597, 22.201], [2.211, 0.599, 22.202], [3.96, 0.918, 20.382], [7.46, 3.441, 20.19], [5.696, 4.789, 18.208], [8.974, 6.552, 16.485], [7.502, 3.84, 17.994], [0.54, 3.647, 17.952], [3.944, 8.869, 18.074], [9.444, 4.884, 17.825], [7.511, 10.353, 16.878], [0.46, 9.946, 21.773], [7.461, 9.945, 21.771], [9.211, 0.596, 22.203], [9.664, 5.748, 14.788], [2.179, 10.039, 18.355], [5.727, 7.51, 18.48], [9.21, 1.191, 16.843], [9.045, 7.651, 18.425], [7.461, 0.916, 20.384], [2.346, 6.225, 16.847], [5.559, 6.17, 16.552], [9.209, 8.654, 22.141], [0.541, 8.777, 18.114], [2.167, 4.81, 18.324], [7.462, 4.699, 21.771], [5.746, 2.287, 18.502], [9.209, 5.848, 22.2], [3.927, 2.204, 16.607], [0.461, 4.697, 21.778], [2.213, 2.26, 18.52], [5.709, 3.408, 22.143], [3.994, 10.245, 16.565], [0.461, 0.914, 20.383], [0.462, 6.163, 20.384], [2.209, 3.408, 22.148], [9.212, 7.282, 20.671], [3.952, 8.693, 20.188], [9.155, 2.421, 18.488], [3.959, 6.167, 20.383], [7.452, 2.441, 16.46], [0.5, 7.241, 16.798], [7.15, 7.857, 16.274], [7.18, 2.01, 14.257], [3.91, 4.968, 16.497], [7.422, 5.29, 16.541], [4.804, 2.022, 12.041], [0.727, 8.492, 14.598], [6.609, 5.858, 10.881], [3.919, 7.526, 16.562], [8.766, 0.83, 14.839], [1.181, 4.628, 15.96], [6.11, 10.912, 14.842], [7.673, 9.498, 14.939]]}, "run_times": ["melt and quench of 2 cells with the learned potential PET-MAD, 64 runs (156 atoms): 2,024 to 5,084 s each on 4 vCPUs (AMD EPYC, Intel Xeon).", "r²SCAN relaxation, 128 runs (156 atoms): 91 to 918 s each on 16 vCPUs (AMD EPYC, Intel Xeon).", "HSE06 single point, 4 runs (156 atoms): 401 to 711 s each on 16 vCPUs (AMD EPYC, Intel Xeon)."]}